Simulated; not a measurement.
{"formula": "EuSi2", "space_group": "P6/mmm", "property": "orbital make-up of the electronic states", "method": {"name": "r²SCAN, with Löwdin's projections of the states", "program": "our DFT code", "known_error": "In our tests on 61 crystals, our DFT code and VASP agreed within 0.05 eV on a centre and 1 point on a share nine times in ten, but another choice of orbitals often changes a share by 10 to 60% of itself, and typically moves a centre by 0.1 eV, or by 0.3 for an early metal's d and 0.7 for a metal's p."}, "notes": ["Our DFT code projects the states on free atoms' orbitals, made orthogonal by Löwdin's method, and our own script averages over energy, so counts and shares are approximate.", "A shell's centre is the mean energy of the middle 80% of its filled states, over all its element's atoms, and its marks are the means around their 10% and 90% points. Its count includes its share of the bonds, so a formally empty shell has one too.", "Energies are from the Fermi level, and states are counted down to −12 eV, or −17 for Eu 5d and Si 3p. A shell may have gaps between its marks, so its centre is a mean and needn't be a level. Weight in a distant band can pull a mark far out, and the centre too.", "Densities of states are of both spins, and are converged to about 5%, except beside narrow peaks and in dips. Those at the Fermi level are averaged over about 0.1 eV, so beside a steep edge they take in its tail.", "The rest of the states lies in shells that aren't named, such as most elements' outer s, or in no orbital, as between the atoms. Most metals' empty p shells aren't projected on, so their neighbours' counts and shares take in part of that weight.", "The d shell of Eu is wide enough to take in part of the neighbours' states, so its weight in the filled states and at the Fermi level can be too high.", "These states are calculated without spin–orbit coupling, which would split Eu 4f.", "The remaining notes are on the crystal's structure and ground state.", "A real form can lie above another if it is made at high pressure or temperature. DFT can also misrank two forms, as r²SCAN puts rutile above anatase, and hcp Co above bcc.", "r²SCAN puts Eu's filled 4f levels too high, which narrows the gap of a compound of divalent Eu or closes it, and its volume can be 5% too small. It also binds trivalent Eu too weakly, by about 0.6 eV for each Eu atom beyond its usual error, in our test against measurement.", "r²SCAN can choose the wrong magnetic order in a metal."], "caution": "The crystal's structure or ground state is in some doubt; see the notes after the results.", "structure": {"cell": {"a": 4.057, "c": 4.286}, "sites": [["Eu", "1a", 0, 0, 0], ["Si", "2d", "1/3", "2/3", 0.5]], "relaxed_in": "r²SCAN", "starting_structure": "a calculated one from the Materials Project"}, "values": {"filled_shells": {"Eu 5d": {"electrons_per_atom": 2.0, "centre_eV": -3.18, "lower_mark_eV": -9.8, "upper_mark_eV": -0.5}, "Eu 4f": {"electrons_per_atom": 6.8, "centre_eV": -0.66, "lower_mark_eV": -0.8, "upper_mark_eV": -0.5}, "Si 3p": {"electrons_per_atom": 2.8, "centre_eV": -4.1, "lower_mark_eV": -8.5, "upper_mark_eV": -1.3}}, "states_at_the_fermi_level_per_eV_per_atom": 0.48, "mean_states_per_eV_per_atom_in_ranges_from_the_fermi_level": {"−1.5 to 0 eV": 1.83, "−0.3 to 0 eV": 0.48, "0 to 0.3 eV": 0.48, "0 to 1.5 eV": 0.48}, "shares_at_the_fermi_level_percent": {"Eu 4f": 27, "Si 3p": 26, "Eu 5d": 24, "the rest": 23}, "states_at_the_fermi_level_per_eV_per_atom_of_its_element": {"Eu 5d": 0.35, "Eu 4f": 0.39, "Si 3p": 0.19}}, "ground_state": {"method": "r²SCAN", "program": "our DFT code", "energy_above_hull_meV_per_atom": 40, "magnetic_order": "antiferromagnetic"}, "notes_on_the_results": {"notes": ["Within 1.5 eV of the Fermi level the density of states, per eV and atom and averaged over about 0.1 eV, is highest (7.22) at −0.65 eV. It stays above half of that from −0.83 to −0.53 eV. Within 1.5 eV of the Fermi level it is lowest (0.34) at +1.25 eV.", "The remaining notes are on the crystal's structure and ground state.", "The crystal lies 40 meV per atom above another structure of this formula, a measured one (COD 1527357) in space group I4_1/amd.", "A non-collinear magnetic order, of which none was calculated, is likely to be lower."]}, "run_times": {"this_property": ["Our DFT code, r²SCAN single point with density of states (12 atoms, 180 k-points, 1,210-point k-mesh for the density of states, spin-polarised): 61 s on 16 vCPUs (AMD EPYC)."]}}